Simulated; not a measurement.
{"what": "The least recoil energy that knocks HfCl₄ off a surface, as in sputtering and in the ion step of plasma atomic layer etching", "surface": "bare amorphous HfO₂, then modified (O replaced by 2 Cl: 3 in the cell, or 2.5 per nm²)", "kick": "It's given to the group HfCl₄, led by its Hf, with ligands that it shared with its neighbours, along the outward normal. All its atoms get the same velocity, whereas a real collision usually hits one. Of a recoil of the Hf alone, only 56% would be the motion of the group as a whole, so its threshold could be quite different.", "series": "Other records change the material, its ending, the modifier, its coverage, the kicked atoms or the angle.", "method": "Born–Oppenheimer molecular dynamics in plane-wave PAW DFT, with r²SCAN in VASP, a cutoff of 400 eV and no dipole correction. It has Γ alone, Gaussian smearing of 0.08 eV, whose free energy it follows, and the PAW files Cl, H, Hf_pv and O.", "search": "The kicked atoms are given one common velocity, and the rest start still, at 0 K. Velocity Verlet moves them on VASP's forces, with no thermostat and a time step that keeps each move under about 0.1 Å. As bonds stretch, the electrons are solved again from spin-polarised starts, and a lower state is taken. A trial near the threshold then goes back to about where that state became the lower. The energy that it still gains is added to the outward motion of the kicked atoms and their ligands. A trial ends once the leading atom has turned back, or has come clear, with whatever it carries, by 2.5 Å more than the covalent radii's sum and at least 4 Å, or by 0.8 Å less once it's over the whole slab and pulled by under 0.2 eV/Å. One that does neither in 1.6 ps or 700 steps, or that nears the slab's next image, counts as not leaving. One that is clear counts as leaving if it has energy to spare. That is its kinetic energy along the normal, less the binding that remains and the numerical drift of the total energy, of which a hot molecule, or one with atoms that weren't kicked, is charged only its rise's share. The binding comes from the slab and the fragment calculated apart, each neutral and as it stands. Kicks are tried until one that takes it off and one that doesn't lie within 6%. That assumes that a stronger kick never does less, which can fail where the atom runs into others or can take them with it. Where that seemed likely, a weaker kick was tried too.", "limits": "This is one site and one direction, and counts only the first flight. What leaves is taken to be neutral, and the electrons stay in their lowest state that was found. Their total spin is free to change, which a real flight may be too quick for, and would then cost more. There are no vibrations, which would spread the threshold, and no spin–orbit coupling, which would lower it for a heavy open-shell atom. It isn't the ion energy at which sputtering begins, since an ion passes on only part of its energy, and that has to be turned outwards.", "check_against_measurements": "Three thresholds in r²SCAN were checked against electron-beam damage. A threshold's largest part is the energy to free an atom, which was checked by 24 elements' cohesive energies, without zero-point or spin–orbit terms. In r²SCAN those are a mean of 0.36 eV (6%) off, and the differences between elements 0.51 eV (25%), of which 94% have the right sign. The three thresholds meet the marks that were set beforehand, and those differences miss theirs, of 20%. Neither check has a surface of this sort, so it's unchecked.", "slab": "Hf₂₈Cl₆H₆O₅₆, over 119 Å². The slab was cut from a glass that the learned potential PET-MAD-S 1.6 quenched from the melt, and that r²SCAN+rVV10 relaxed to zero stress. Its lower part is held, and carries three split water molecules. That potential placed the water, and annealed the slab, and r²SCAN+rVV10 then chose among several forms. Of the surface before its modification: This is one patch of 1.2 nm² of one glass, whose sites differ from each other and from other patches'. The modified layer is the lowest, in r²SCAN+rVV10 in our DFT code, of those that learned potentials proposed after 6,334 trial structures. A plasma leaves a layer that is less ordered, and often thicker. Its lattice is r²SCAN+rVV10's, from our DFT code. Its free atoms were relaxed in r²SCAN in VASP, to a largest force of 0.03 eV/Å.", "threshold_in_r²SCAN": {"eV": 12.3, "between_eV": [12.21, 12.88], "found": "where the spare energy vanishes, by interpolation", "the_Hf_leaves_just_above_it_as": "HfCl₄", "ratio_to_the_frozen_removal_energy": 0.87}, "the_kicked_atoms": {"about": "In r²SCAN, before the kick. Bonds are judged by distance, up to 1.25 times the covalent radii's sum, but none is counted between a compound's cations, and only one for an H on a non-metal. Bader's charges scatter by about 0.1 e between like atoms.", "kicked_mass_Da": 320.3, "depth_of_the_Hf_under_the_highest_atom_Å": 2.38, "bonds_to_the_rest_Å": {"Hf–O": [1.93, 2.0], "Cl–Hf": [2.5, 2.58, 2.6, 2.87]}, "bonds_within_the_group_Å": {"Hf–Cl": [2.39, 2.53, 2.55, 2.88]}, "Bader_charges_e": {"the_kicked_Hf": 2.48, "the_whole_group": -0.17, "mean_of_the_atoms_that_hold_it": {"Hf": 2.56, "O": -1.25}}, "the_slab's_gap_on_these_k_points_eV": 4.4}, "frozen_removal_energy": {"about": "The energy to take the kicked atoms far away with every atom frozen, theirs and the slab's, as single points on the r²SCAN structure. The slab and the free atoms are each neutral, and each the lowest that a few starting spins led to. The other methods start from r²SCAN's electronic states, and only rVV10 has long-range dispersion. Nothing relaxes, so it's more than a desorption energy.", "eV": {"r²SCAN": 14.2, "r²SCAN+rVV10": 14.83, "PBEsol": 13.55, "RPBE": 11.37, "HSE06": 13.97}, "the_methods": "agree that it costs energy", "spread_eV": 3.46, "spread_%_of_r²SCAN's": 24.4, "moments_in_r²SCAN_μB": {"free HfCl₄": 0, "the slab that is left": 0.01}}, "trials_in_r²SCAN": [{"kick_eV": 12.21, "outcome": "HfCl₄ comes clear, but would fall back", "after_fs": 533, "steps_calculated": 179, "highest_rise_of_the_group's_centre_Å": 3.86, "binding_that_remains_eV": 0.12, "spare_eV": -0.1, "drift_of_the_total_energy_%_of_the_kick": 5.3}, {"kick_eV": 12.88, "outcome": "HfCl₄ leaves", "after_fs": 338, "steps_calculated": 114, "highest_rise_of_the_group's_centre_Å": 3.85, "binding_that_remains_eV": 0.13, "spare_eV": 0.45, "drift_of_the_total_energy_%_of_the_kick": 3.1}, {"kick_eV": 13.59, "outcome": "HfCl₄ leaves", "after_fs": 272, "steps_calculated": 92, "highest_rise_of_the_group's_centre_Å": 3.78, "kinetic_energy_along_the_normal_eV": 1.39, "binding_that_remains_eV": 0.13, "spare_eV": 1.09, "drift_of_the_total_energy_%_of_the_kick": 2.7}, {"kick_eV": 20.18, "outcome": "HfCl₄ leaves", "after_fs": 152, "steps_calculated": 53, "highest_rise_of_the_group's_centre_Å": 3.8, "kinetic_energy_along_the_normal_eV": 7.36, "binding_that_remains_eV": 0.2, "spare_eV": 6.97, "drift_of_the_total_energy_%_of_the_kick": 1.2}], "the_slowest_flight_that_left": {"about": "In r²SCAN, after the kick of 12.88 eV. The rise, the kinetic energy and the pull are along the normal, for the centre of mass of the kicked atoms with any ligands that hung on them, less any that have broken away. Their moment is that within the PAW spheres, which hold only part of it.", "columns": ["fs", "rise_Å", "kinetic_energy_eV", "the_cell's_potential_energy_eV", "pull_back_eV_per_Å", "moment_μB"], "rows": [[20.04, 0.54, 10.32, 2.16, 7.1, 0.0], [41.04, 1.01, 6.86, 4.63, 7.07, 0.0], [71.04, 1.54, 3.84, 7.1, 3.95, 0.0], [107.04, 2.02, 2.35, 8.56, 2.66, 0.0], [155.04, 2.52, 1.36, 10.06, 1.44, 0.0], [215.04, 3.0, 0.91, 9.51, 0.49, 0.0], [287.03, 3.51, 0.76, 8.89, 0.16, 0.0]], "hardest_pull_eV_per_Å": 7.39, "at_a_rise_of_Å": 0.75, "as_HfCl₄_comes_clear": {"angle_from_the_normal_deg": 8, "kinetic_energy_of_its_sideways_motion_eV": 0.01, "kinetic_energy_of_its_rotation_and_vibration_eV": 1.26, "kinetic_energy_of_the_slab_eV": 1.36, "largest_move_of_an_atom_of_the_slab_Å": 2.53}}, "tests_of_the_method": {"The frozen removal energy in r²SCAN on a shifted 2×2 mesh": {"eV": 14.2, "difference_eV": 0.0, "difference_%": 0.0}, "The frozen removal energy in r²SCAN with harder or semicore PAW files at 600 eV": {"eV": 14.06, "difference_eV": -0.14, "difference_%": -1.0}}, "structure": {"about": "In Å, with atoms counted from 0.", "cell": [[11.045, 0.0, 0.0], [-0.301, 10.819, 0.0], [0.0, 0.0, 27.5]], "symbols": ["O", "O", "O", "Hf", "Hf", "O", "O", "O", "Hf", "O", "Hf", "Hf", "O", "O", "O", "O", "O", "Hf", "O", "Hf", "Hf", "O", "O", "O", "O", "O", "O", "Hf", "O", "O", "Hf", "O", "Hf", "Hf", "O", "Hf", "O", "O", "O", "Hf", "O", "H", "H", "O", "H", "H", "O", "H", "H", "O", "Hf", "O", "O", "O", "O", "O", "Hf", "Hf", "O", "O", "Hf", "O", "O", "Hf", "O", "O", "O", "O", "Hf", "O", "Hf", "O", "Hf", "O", "O", "O", "O", "Hf", "O", "Hf", "Hf", "Hf", "O", "O", "O", "Hf", "O", "O", "O", "Hf", "Cl", "Cl", "Cl", "Cl", "Cl", "Cl"], "positions": [[4.261, 1.958, 4.916], [9.528, 8.735, 4.066], [10.165, 4.413, 4.75], [1.026, 4.792, 4.981], [-0.088, 9.996, 4.558], [4.146, 7.474, 2.655], [6.901, 8.256, 4.61], [1.971, 3.436, 3.627], [3.057, 7.979, 4.209], [5.046, 4.194, 6.951], [2.333, 1.742, 4.914], [5.618, 2.347, 6.356], [9.872, 0.572, 5.287], [7.57, 2.533, 5.751], [1.544, 9.102, 3.87], [0.983, 5.385, 6.872], [2.018, 6.307, 4.3], [8.725, 8.243, 5.782], [9.403, 6.454, 6.39], [8.717, 4.309, 6.109], [5.617, 9.168, 6.042], [10.53, 9.066, 6.431], [4.279, 2.08, 8.061], [5.564, 0.263, 6.567], [1.72, 0.124, 5.932], [3.958, 7.954, 6.117], [6.887, 7.56, 6.973], [8.797, 1.012, 6.78], [7.66, 9.826, 6.836], [9.74, 2.813, 7.216], [-0.152, 6.857, 7.828], [7.726, 4.499, 7.956], [0.732, 10.249, 7.7], [0.517, 3.438, 7.92], [1.548, 3.061, 6.13], [6.206, 5.764, 7.69], [1.466, 8.172, 7.661], [6.846, 1.814, 8.203], [5.192, 9.052, 8.168], [3.387, 7.977, 8.179], [6.962, 5.309, 5.578], [6.879, 6.044, 4.958], [6.892, 8.544, 3.691], [1.034, 0.885, 3.479], [0.503, 1.544, 3.021], [2.618, 3.776, 3.006], [4.565, 9.685, 4.312], [4.377, 10.627, 4.22], [3.936, 6.808, 2.0], [4.178, 6.138, 8.349], [4.053, 3.956, 8.797], [9.394, 8.098, 8.802], [9.953, 0.204, 8.259], [10.3, 5.044, 8.606], [5.79, 4.341, 9.604], [2.779, 10.182, 8.567], [5.173, 0.317, 8.661], [7.379, 8.692, 8.728], [0.984, 1.505, 8.35], [3.826, 2.846, 10.693], [7.406, 3.167, 9.592], [-0.048, 3.158, 10.212], [0.396, 6.857, 9.919], [4.519, 5.417, 13.157], [6.763, 6.865, 9.402], [0.417, 9.927, 9.705], [4.382, 0.145, 10.576], [6.694, 10.431, 9.486], [10.758, 1.082, 9.986], [8.285, 4.731, 10.778], [10.275, 5.146, 10.585], [8.827, 1.775, 10.324], [2.199, 10.058, 10.719], [2.075, 4.082, 9.204], [6.417, 1.771, 10.886], [7.862, 8.683, 10.886], [2.97, 8.107, 10.237], [10.139, 8.592, 10.751], [6.04, 6.405, 12.515], [7.474, 6.611, 11.226], [7.582, 10.988, 11.13], [4.736, 1.605, 11.906], [1.55, 1.245, 11.054], [9.567, 10.507, 11.31], [0.836, 5.022, 11.786], [1.884, 3.316, 11.111], [9.488, 6.822, 11.608], [3.368, 5.404, 11.518], [0.912, 8.636, 11.788], [1.907, 6.834, 11.408], [2.853, 3.093, 13.486], [2.815, 7.24, 13.704], [6.047, 3.408, 13.243], [6.386, 10.801, 13.245], [3.309, -0.174, 13.142], [4.703, 5.418, 15.538]], "held_atoms": [0, 1, 2, 3, 4, 5, 6, 7, 8, 9, 10, 11, 12, 13, 14, 15, 16, 17, 18, 19, 20, 21, 22, 23, 24, 25, 26, 27, 28, 29, 30, 31, 32, 33, 34, 35, 36, 37, 38, 39, 40, 41, 42, 43, 44, 45, 46, 47, 48], "kicked_atoms": [63, 95, 92, 91, 90], "direction_of_the_kick": [0, 0, 1], "moves_of_over_0.2_Å_by_the_end_of_the_trial_at_12.88_eV": {"O 59": [-0.1, 0.02, 0.98], "Hf 63": [0.04, -0.02, 4.22], "O 66": [-0.11, 0.14, -0.09], "O 69": [0.29, -0.18, -0.03], "Hf 70": [0.28, -0.01, -0.07], "O 73": [0.17, -0.26, 0.02], "O 74": [0.05, 0.06, 0.24], "O 75": [0.21, 0.04, -0.19], "O 78": [0.56, 0.09, -0.17], "Hf 79": [0.31, -0.15, -0.21], "Hf 81": [0.09, -0.3, 0.11], "O 84": [0.38, -0.08, -0.13], "Hf 85": [0.04, -0.21, -0.08], "O 86": [0.24, -0.05, -0.04], "O 87": [-0.84, 1.49, 1.86], "O 88": [-0.07, 0.19, 0.01], "Hf 89": [-0.04, 0.21, 0.35], "Cl 90": [-0.56, 1.69, 4.55], "Cl 91": [2.76, 0.25, 3.74], "Cl 92": [-0.99, 1.86, 1.86], "Cl 93": [-0.05, 0.14, 0.18], "Cl 95": [0.56, -1.63, 3.38]}}, "run_times": ["r²SCAN relaxation in VASP (96 atoms): 1,011 s on 16 vCPUs (Intel Xeon).", "single point in VASP (r²SCAN), 10 runs (91 to 96 atoms): 152 to 1,425 s each on 16 vCPUs (AMD EPYC, Intel Xeon).", "single points of a free atom or molecule in VASP, in several spin states (r²SCAN), 6 runs (5 atoms): 203 to 499 s each on 16 vCPUs (AMD EPYC, Intel Xeon).", "a leg of a r²SCAN trajectory in VASP, 13 runs (96 atoms): 1,304 to 5,572 s each on 16 vCPUs (AMD EPYC, Intel Xeon).", "single points in VASP (r²SCAN, r²SCAN+rVV10, PBEsol, RPBE), 2 runs (91 to 96 atoms): 348 to 521 s each on 16 vCPUs (AMD EPYC, Intel Xeon).", "single points of a free atom or molecule in VASP, in several spin states (r²SCAN, r²SCAN+rVV10, PBEsol, RPBE) (5 atoms): 450 s on 16 vCPUs (AMD EPYC).", "r²SCAN single point in VASP, with Bader's charges by critic2 (96 atoms): 220 s on 16 vCPUs (AMD EPYC).", "single points in VASP (r²SCAN, HSE06), 2 runs (91 to 96 atoms): 818 to 1,473 s each on 16 vCPUs (AMD EPYC, Intel Xeon).", "single points of a free atom or molecule in VASP, in several spin states (r²SCAN, HSE06) (5 atoms): 326 s on 16 vCPUs (AMD EPYC)."]}